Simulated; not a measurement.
{"formula": "CaYAuS3", "space_group": "Cmcm", "property": "spin–orbit splittings at the band edges", "method": {"name": "r²SCAN with spin–orbit coupling", "program": "dft", "known_error": "In our tests on 11 semiconductors with no atom heavier than tellurium, r²SCAN's split-off energies were typically 5% under the measured ones (in Carrier and Wei, arXiv:cond-mat/0403409), while its gaps are usually too narrow, and its spin splittings have had only one test against measurement (Sakano et al., arXiv:1205.3005)."}, "notes": ["The bands, and so the gap, were made self-consistent with spin–orbit coupling, with no atom moved.", "The crystal has an inversion, which with time reversal keeps every level twofold, so no band's spins are split.", "The remaining notes are on the crystal's structure and ground state.", "The gap in r²SCAN is typically 20 to 30% too narrow, by our tests."], "structure": {"cell": {"a": 3.908, "b": 12.927, "c": 10.347}, "sites": [["Ca", "4c", 0, 0.2416, 0.25], ["Y", "4a", 0, 0, 0], ["Au", "4c", 0, 0.5287, 0.25], ["S", "4c", 0, 0.9011, 0.25], ["S", "8f", 0, 0.3561, 0.5616]], "relaxed_in": "r²SCAN", "starting_structure": "a calculated one from the Open Quantum Materials Database"}, "values": {"r²SCAN_gap_without_the_coupling_eV": 1.9, "r²SCAN_gap_with_the_coupling_eV": 1.86, "valence_top_at": "Γ", "conduction_bottom_at": "Γ", "valence_spin_splitting_meV": 0, "valence_spin_splitting_coefficient_α_eV_Å": 0, "conduction_spin_splitting_meV": 0, "conduction_spin_splitting_coefficient_α_eV_Å": 0}, "ground_state": {"method": "r²SCAN", "program": "dft", "energy_above_hull_meV_per_atom": 138, "magnetic_order": "none"}, "notes_on_the_results": {"notes": ["Without the coupling, neither edge is a threefold level that lies clear of the other bands, so no split-off energy is given."]}, "run_times": {"this_property": ["r²SCAN+SOC single point with band energies (12 atoms, 48 k-points, with a search for the band edges over many further k-points): 11 s on 16 vCPUs (AMD EPYC)."]}}